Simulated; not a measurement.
{"formula": "LaNiAl2", "space_group": "Cmcm", "property": "optical response and colour of a metal", "method": {"name": "r²SCAN", "program": "dft", "known_error": "In our tests on 21 metals, its reflectance near 633 nm missed the measured one by 4 percentage points in the median, but by 19 to 28 in copper, TiN and AuAl₂, and in an earlier test by 38 in VN."}, "notes": ["The spectrum is that of independent particles, without local fields or spin–orbit coupling. The free electrons' damping isn't calculated, but taken as 0.1 eV. The transitions between bands are smeared by 0.1 eV, and their lifetimes, which would smooth peaks and dips, are left out.", "A reflectance is a flat surface's at normal incidence, and the colour is that of its mirror reflection in daylight. They and ε are means over polarisations. The film is free-standing and has that mean ε, and the sunlight is AM1.5G. The sphere is far smaller than the wavelength, and a value for a range is a mean over photon energy.", "r²SCAN misplaces the f levels of La, so the transitions from or to them are unreliable.", "The lowest plasmon is taken as the first energy at which ε₁ rises through zero with an ε₂ under 2, or under 5 if that zero is sharp. The strongest peak of energy loss can lie far higher. Over 8 eV ε₁ often grazes zero, so the plasmon can be many eV wide, and another zero could have counted. Its energy hasn't been tested against measurement."], "structure": {"cell": {"a": 4.084, "b": 11.23, "c": 6.923}, "sites": [["La", "4c", 0, 0.0504, 0.25], ["Ni", "4c", 0, 0.7814, 0.25], ["Al", "8f", 0, 0.3233, 0.0587]], "relaxed_in": "r²SCAN", "starting_structure": "a calculated one from the Alexandria database"}, "values": {"unscreened_plasma_energy_of_free_electrons_eV": 3.69, "least_unscreened_plasma_energy_over_polarisations_eV": 3.35, "polarisation_of_plasmon_and_onset": "along a", "lowest_plasmon_eV": 13.49, "interband_onset_eV": null, "reflectance_percent": {"450 nm": 51, "550 nm": 53, "633 nm": 56, "650 nm": 56}, "permittivity_at_633_nm": {"ε1": -2.6, "ε2": 20}, "interband_ε2": {"0.5 eV": 43, "0.75 eV": 29, "1 eV": 35, "1.25 eV": 30, "1.5 eV": 24, "2 eV": 19, "3 eV": 12, "5 eV": 8.4}, "plasmonic_quality_−ε1/ε2_at_633_nm": 0.13, "colour_CIELAB": {"L*": 78, "a*": 1, "b*": 2, "C*": 3}, "sunlight_absorbed_by_an_opaque_piece_percent": 43, "daylight_through_a_10_nm_film_percent": 26, "width_of_hyperbolic_range_eV": 0.0, "absorption_of_a_small_sphere_in_water_um2_per_um3": {"400 to 700 nm": 18, "700 to 1350 nm": 5.2}, "mean_interband_ε2_from_800_to_2500_nm": 31}, "ground_state": {"method": "r²SCAN", "program": "dft", "energy_above_hull_meV_per_atom": 0, "magnetic_order": "none"}, "notes_on_the_results": {"notes": ["The free electrons' plasma energy is 3.69 eV (4.1 along a, 3.5 along b and 3.4 along c). The plasmon is given for light polarised along a, where the crystal conducts best. That polarisation's ε₁ first rises through zero at 0.82 eV, but with an ε₂ of 24 that is too damped to count as a plasmon. The lowest zero that is sharp, or has little loss, is the plasmon at 13.49 eV.", "Up to 8 eV, the mean ε₂ of the transitions between bands has a local peak of 10 at 4.3 eV. For light polarised along a, the ε₂ of the transitions between bands is already over 1 at 0.3 eV, the lowest energy that is looked at, so no onset is given. A clear window, in which it stays under 1 just above the plasmon, is looked for only where the plasmon lies under 5 eV.", "At 633 nm, depending on the polarisation, it reflects 54% along a, 60% along b and 54% along c, a contrast of 7 points by the unrounded values.", "The absorption of a small sphere of it in water has no strong, clear peak between 0.5 and 5 eV, but rises to 61 μm² per μm³ by 5 eV. The sphere's plasmon needs ε₁ near −3.5 and a small ε₂.", "From 3.32 eV to 4.39 eV, ε₁ is negative for one polarisation and positive for another, and that is the widest of several such stretches. But to count as hyperbolic it has to be larger in size than ε₂ in both, and no such range is 0.05 eV wide. Within that stretch it comes nearest at 3.54 eV, where ε is −1.8 + 8.2i along a, 1.6 + 7.2i along b and −1.7 + 9.9i along c."]}, "run_times": {"this_property": ["r²SCAN single point with independent-particle optics (8 atoms, 384 k-points, 81 empty bands, k·p interpolation between the k-points): 12 min on 4 vCPUs (AMD EPYC)."]}}